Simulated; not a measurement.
{"formula": "Sc4ZnIn3", "space_group": "P4/mmm", "property": "magnetic ground state among collinear orders", "method": {"name": "r²SCAN", "program": "dft", "known_error": "On metals with no moment on V to Ni or in an f shell in our tests, it told rightly whether a magnet has a net moment or is an antiferromagnet in 4 of 7, gave moments to 7 of 18 that have no magnetic order, and made weak magnets' moments several times too large. Its competing phases and elements may have used any of our builds. Put on one zero, their energies agreed within 0.13 meV per atom in nine of ten, but about one magnetic run in fifty ended in another state."}, "notes": ["The moments are spins alone, and a site's is that within a sphere whose radius is about 0.4 of its atom's shortest bond.", "A label such as Sc1 counts that element's sites, in the structure's order."], "caution": "Some of these results are doubtful; see the notes after them.", "values": {"magnetic_order": "antiferromagnetic", "kind_of_order_is_decided_in_this_method": true, "net_moment_μB_per_formula_unit": 0.0, "site_moments_μB": {"Sc1": [0.2, -0.2], "Sc2": [0.38, -0.38]}, "list_of_orders": [{"order": "the ground state's order (spins opposed in all of the Sc1–Sc1 pairs at 3.29 Å, none at 3.33 Å, all of the Sc1–Sc2 pairs at 4.02 Å, all of the Sc2–Sc2 pairs at 4.09 Å and none of the Sc1–Sc2 pairs at 7.31 Å)", "energy_meV_per_magnetic_atom": -7.1}, {"order": "spins opposed in none of the Sc1–Sc1 pairs at 3.29 Å, none at 3.33 Å, all of the Sc1–Sc2 pairs at 4.02 Å, all of the Sc2–Sc2 pairs at 4.09 Å and all of the Sc1–Sc2 pairs at 7.31 Å", "energy_meV_per_magnetic_atom": -4.2}, {"order": "spins opposed in all of the Sc1–Sc1 pairs at 3.29 Å, none at 3.33 Å, all of the Sc1–Sc2 pairs at 4.02 Å, none of the Sc2–Sc2 pairs at 4.09 Å and none of the Sc1–Sc2 pairs at 7.31 Å", "energy_meV_per_magnetic_atom": -2.1}, {"order": "parallel spins", "energy_meV_per_magnetic_atom": 0}]}, "structure": {"cell": {"a": 3.328, "c": 15.423}, "sites": [["Sc", "2g", 0, 0, 0.1066], ["Sc", "2g", 0, 0, 0.3674], ["Zn", "1c", 0.5, 0.5, 0], ["In", "1d", 0.5, 0.5, 0.5], ["In", "2h", 0.5, 0.5, 0.2356]], "relaxed_in": "r²SCAN", "starting_structure": "a calculated one from the Alexandria database"}, "ground_state": {"method": "r²SCAN", "program": "dft", "energy_above_hull_meV_per_atom": 10}, "notes_on_the_results": {"notes": ["By their coarse meshes of k-points, the list's energies can be several meV off.", "Spins are opposed in all of the Sc1–Sc1 pairs at 3.29 Å and in none at 3.33 Å. The spins form alternating (001) layers, 3.3 to 4.1 Å apart. DFT often gives a metal weak moments that the real one lacks, so this one's may not be real.", "This is the lowest state found from 28 collinear starts. The list's distances and energies, per Sc, are from rougher runs with fewer k-points, on the structure relaxed from parallel spins. With the full k-points, and relaxed only where that promised a gain, this state lies 6.8 meV per Sc below parallel spins. Relaxing this order promised next to no gain, so its structure is the one to which the parallel start relaxed. The list leaves out further states, from −1.9 up."]}}